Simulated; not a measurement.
{"material": "amorphous SiO₂/largely crystalline HfO₂ with an oxide layer of Sc", "family": "dipole layers between amorphous silica and largely crystalline hafnia", "design": {"dopant": "Sc", "codopant": null, "share": 50}, "added_cations_1e14_per_cm2": {"Sc": 7.26}, "method": "Learned potentials made this structure. NEP89 quenched the two films, and PET-MAD relaxed them, and then, with every mass set to 25 u, melted the middle of the stack at 5000 K, held it at 3200 K for 4.5 ps, cooled it to 1400 K in 9 ps and then to 100 K, and relaxed it. r²SCAN at 500 eV (PAW, Γ point, dipole correction) then relaxed it for up to 12 steps, towards 0.12 eV/Å. Atoms tagged 0 stayed where the potentials put them, and those tagged 2 moved as one body. The undoped stacks' and crystalline oxides' values were calculated beforehand in the DFT code, with the same PAW files. A threshold shift is the vacuum step of a blank, which is the same stack with a layer of HfO₂, less this stack's.", "check_against_measurements": "This method missed its check: for six elements, differences between mean shifts were 0.32 V off, where 0.25 was allowed and predicting no change gives 0.44. That supports a large change's direction, and not its size. The other quantities are unchecked. Measured with Sc alone, in other stacks: −0.05 V for a whole film of its oxide, with fixed charge taken out (Adachi et al., ECS Transactions 11(4), 157, 2007).", "limits": "There is no silicon channel, gate metal or fixed charge, and the layer was put at the interface by hand. The potentials have no explicit long-range electrostatics. PET-MAD's energies favour large dipoles more than r²SCAN's do, so it probably exaggerates differences between layers. The slab's free faces can set its gap. The melt's height is fixed by an assumed volume for each oxide, which the added thickness mostly repeats.", "note": "This is one small glass. Its step scatters from glass to glass by 0.6 to 1.2 V, depending on the layer, so only the mean of many is a prediction. A state's shares are as the DFT code divides it among the atoms, and another division would give other shares.", "zero_of_the_shifts": "The blank only adds HfO₂ to HfO₂, which should shift nothing, yet its vacuum step lies 0.26 ± 0.05 V from that of the stack with no layer, for an unknown cause. So the zero of these shifts is unsure by about that much, and those from the blank were mostly more negative than the measured ones. This layer's mean shift is negative from the blank and positive from the stack with no layer, so the calculation doesn't show which way it moves a threshold.", "threshold_shift_of_all_cells_V": {"mean": -0.062, "standard_error": 0.065, "cells": 127, "mean_from_the_stack_with_no_layer": 0.209}, "r2SCAN": {"vacuum_step_hafnia_less_silica_eV": -2.154, "slab_gap_eV": 3.826, "highest_filled_state_shares": {"O": 0.94, "Si": 0.03, "Hf": 0.0, "Sc": 0.03}, "lowest_empty_state_shares": {"O": 0.39, "Si": 0.0, "Hf": 0.57, "Sc": 0.04}, "threshold_shift_V": 0.21, "largest_force_left_eV_per_angstrom": 0.082, "dopants": {"Sc": {"effective_coordination_number": 4.67, "oxygen_bond_angstrom": 2.056, "share_of_its_oxygens_on_Si": 0.62, "share_of_its_oxygens_on_Hf": 0.42}}, "Si_O_Si_bridges": 37, "oxygens_on_one_Si": 22, "O_O_bonds": 0}, "structure_from_the_learned_potentials": {"cell_angstrom": [10.5, 10.5, 29.0], "elements": "O O O O O Si Si O Si Si Si Si O O O O O O Si O O O Si O Si Si O Si Si O O O O O O Si O O O O Si O O O O Si Si Si O O O Si Si Si O O O O O O O Si O O O Si O O Si Si O O Hf Hf O Hf Hf O Hf O O O O O Hf O O O O Hf O O Hf Hf Hf Hf Hf O Hf O O Hf Hf O O O O O O O O Hf O O Hf O Hf O O O O O Hf O O Hf O O O O O Hf O O O O Hf O Hf O O O Hf O O O Sc O Sc Sc O Sc Sc O O Sc O O O O O Sc Sc O", "tags": "11100010101011010011110001001100010111001110101101010011110111000111000021212112221112111112212111112221211122222222222121111112212221112112122211111111111111111111", "positions_angstrom": [[7.342, 0.763, 9.954], [1.235, 7.952, 9.781], [0.016, 9.383, 12.872], [3.056, 2.138, 5.392], [9.836, 2.84, 7.685], [6.588, 8.017, 8.642], [9.366, 10.138, 12.083], [6.633, 6.939, 7.438], [2.796, 8.225, 9.422], [5.746, 5.693, 6.95], [3.084, 6.681, 15.417], [9.728, 3.36, 6.13], [9.748, 1.22, 12.031], [10.031, 5.31, 13.709], [7.892, 8.933, 8.487], [3.406, 0.347, 13.509], [4.562, 0.267, 6.559], [6.863, 2.815, 7.625], [7.909, 6.638, 11.02], [1.628, 2.571, 12.124], [7.186, 2.712, 12.03], [6.737, 7.269, 10.064], [1.737, 2.535, 6.226], [1.404, 1.349, 7.302], [3.181, 6.99, 6.805], [0.468, 6.511, 9.995], [0.522, 5.616, 8.634], [4.098, 9.515, 7.426], [7.016, 8.654, 13.07], [5.488, 8.588, 12.583], [2.936, 9.624, 8.578], [5.341, 8.984, 8.315], [10.031, 4.957, 6.256], [10.031, 3.721, 11.629], [1.696, 6.51, 6.404], [0.22, 2.286, 11.311], [3.966, 8.207, 10.508], [10.119, 7.636, 15.089], [3.284, 7.019, 8.44], [5.412, 4.876, 8.311], [4.821, 1.201, 13.457], [0.509, 1.827, 9.794], [7.448, 5.163, 11.477], [1.871, 3.975, 6.994], [3.469, 8.207, 15.151], [6.883, 3.196, 6.03], [0.15, 0.353, 15.748], [0.163, 6.13, 14.949], [3.531, 8.483, 6.303], [0.318, 9.373, 18.061], [0.426, 2.668, 5.27], [4.231, 7.683, 12.011], [5.512, 3.273, 8.425], [0.095, 1.511, 8.257], [7.937, 7.51, 12.389], [9.384, 6.678, 10.349], [1.298, 5.8, 11.177], [0.157, 1.567, 14.655], [6.562, 4.777, 5.901], [1.713, 6.411, 14.399], [9.295, 9.657, 10.537], [8.458, 10.221, 9.279], [9.449, 0.382, 8.16], [4.343, 6.039, 6.225], [8.344, 2.953, 5.422], [6.475, 1.729, 10.965], [5.594, 2.76, 9.98], [7.866, 10.022, 12.747], [0.892, 5.282, 7.096], [4.426, 1.811, 6.183], [4.299, 2.592, 7.606], [5.72, 2.302, 5.335], [7.413, 1.778, 23.3], [0.678, 2.591, 19.68], [2.16, 0.634, 23.719], [0.766, 8.25, 19.6], [3.912, 1.785, 23.3], [2.223, 9.637, 20.078], [0.069, 3.229, 16.027], [2.157, 5.888, 23.727], [0.41, 3.038, 21.721], [9.16, 8.328, 23.669], [7.208, 6.636, 19.338], [4.396, 2.816, 13.618], [3.94, 3.342, 19.506], [5.665, 0.634, 23.723], [2.069, 4.234, 20.055], [9.243, 10.087, 15.974], [0.414, 3.71, 18.075], [7.508, 2.782, 19.514], [5.629, 3.132, 16.326], [0.407, 5.563, 21.913], [3.908, 7.038, 23.297], [9.221, 0.063, 18.203], [9.16, 9.696, 22.191], [3.769, 3.578, 15.757], [7.22, 8.525, 19.639], [5.044, 1.748, 18.945], [8.613, 5.586, 18.531], [8.997, 4.221, 20.072], [9.158, 5.886, 23.73], [0.409, 1.781, 23.3], [5.661, 9.699, 22.194], [5.577, 9.616, 20.025], [5.66, 5.89, 23.727], [2.187, 6.925, 19.509], [7.437, 1.202, 18.066], [6.784, 4.697, 13.98], [7.412, 0.313, 21.902], [5.659, 3.076, 23.674], [9.161, 3.073, 23.683], [2.159, 9.702, 22.191], [2.157, 8.329, 23.663], [0.409, 8.289, 21.71], [7.41, 7.035, 23.299], [0.409, 0.316, 21.905], [9.16, 4.445, 22.208], [7.419, 3.036, 21.721], [5.656, 8.33, 23.669], [0.089, 1.346, 17.1], [3.911, 8.29, 21.711], [7.748, 3.881, 17.876], [1.634, 5.518, 18.273], [4.341, 10.22, 17.438], [3.298, 4.117, 17.719], [8.377, 8.155, 15.992], [10.311, 6.584, 18.721], [7.415, 8.285, 21.713], [3.909, 5.562, 21.914], [2.493, 1.712, 19.468], [3.913, 0.316, 21.907], [5.66, 4.45, 22.205], [2.162, 3.076, 23.675], [9.059, 9.373, 20.018], [9.404, 1.607, 19.608], [2.482, 6.595, 16.885], [0.408, 7.037, 23.297], [8.003, 6.246, 16.608], [3.86, 0.059, 19.321], [9.159, 0.629, 23.721], [7.786, 8.991, 17.761], [7.412, 5.562, 21.913], [2.157, 4.449, 22.203], [3.912, 3.038, 21.718], [5.771, 4.019, 20.039], [0.171, 5.305, 16.325], [7.199, 4.408, 15.882], [4.598, 6.101, 12.127], [2.057, 1.772, 13.946], [5.638, 4.503, 12.427], [4.093, 5.478, 15.1], [1.164, 4.618, 12.628], [3.6, 10.149, 15.537], [7.025, 8.425, 14.679], [5.482, 0.634, 14.88], [1.453, 8.541, 13.833], [1.468, 10.01, 15.352], [5.439, 0.94, 11.966], [1.719, 3.676, 14.785], [3.068, 1.7, 15.839], [2.82, 8.054, 12.657], [5.788, 1.227, 16.944], [8.45, 4.0, 12.953], [8.795, 3.438, 15.21]]}, "structure_after_r2SCAN": {"cell_angstrom": [10.5, 10.5, 29.0], "elements": "O O O O O Si Si O Si Si Si Si O O O O O O Si O O O Si O Si Si O Si Si O O O O O O Si O O O O Si O O O O Si Si Si O O O Si Si Si O O O O O O O Si O O O Si O O Si Si O O Hf Hf O Hf Hf O Hf O O O O O Hf O O O O Hf O O Hf Hf Hf Hf Hf O Hf O O Hf Hf O O O O O O O O Hf O O Hf O Hf O O O O O Hf O O Hf O O O O O Hf O O O O Hf O Hf O O O Hf O O O Sc O Sc Sc O Sc Sc O O Sc O O O O O Sc Sc O", "tags": "11100010101011010011110001001100010111001110101101010011110111000111000021212112221112111112212111112221211122222222222121111112212221112112122211111111111111111111", "positions_angstrom": [[7.356, 0.755, 9.926], [1.251, 7.937, 9.803], [0.015, 9.351, 12.88], [3.056, 2.138, 5.392], [9.836, 2.84, 7.685], [6.588, 8.017, 8.642], [9.369, 10.111, 12.086], [6.633, 6.939, 7.438], [2.805, 8.225, 9.425], [5.746, 5.693, 6.95], [3.145, 6.531, 15.346], [9.728, 3.36, 6.13], [9.755, 1.197, 12.045], [10.073, 5.201, 13.667], [7.892, 8.933, 8.487], [3.443, 0.242, 13.445], [4.562, 0.267, 6.559], [6.863, 2.815, 7.625], [7.929, 6.604, 11.002], [1.653, 2.496, 12.089], [7.19, 2.663, 12.003], [6.759, 7.258, 10.06], [1.737, 2.535, 6.226], [1.404, 1.349, 7.302], [3.181, 6.99, 6.805], [0.489, 6.492, 9.998], [0.522, 5.616, 8.634], [4.098, 9.515, 7.426], [7.034, 8.601, 13.063], [5.502, 8.54, 12.586], [2.936, 9.624, 8.578], [5.341, 8.984, 8.315], [10.031, 4.957, 6.256], [10.067, 3.676, 11.59], [1.696, 6.51, 6.404], [0.237, 2.234, 11.297], [3.986, 8.212, 10.503], [10.176, 7.493, 15.061], [3.284, 7.019, 8.44], [5.412, 4.876, 8.311], [4.857, 1.095, 13.396], [0.524, 1.783, 9.788], [7.476, 5.12, 11.443], [1.871, 3.975, 6.994], [3.532, 8.052, 15.091], [6.883, 3.196, 6.03], [0.213, 0.189, 15.718], [0.218, 5.99, 14.914], [3.531, 8.483, 6.303], [0.329, 9.182, 17.991], [0.426, 2.668, 5.27], [4.251, 7.643, 11.988], [5.512, 3.273, 8.425], [0.095, 1.511, 8.257], [7.951, 7.46, 12.38], [9.413, 6.665, 10.365], [1.328, 5.756, 11.159], [0.221, 1.411, 14.638], [6.562, 4.777, 5.901], [1.764, 6.264, 14.34], [9.302, 9.649, 10.535], [8.47, 10.21, 9.271], [9.449, 0.382, 8.16], [4.343, 6.039, 6.225], [8.344, 2.953, 5.422], [6.478, 1.7, 10.926], [5.594, 2.755, 9.977], [7.871, 9.977, 12.75], [0.892, 5.282, 7.096], [4.426, 1.811, 6.183], [4.299, 2.592, 7.606], [5.72, 2.302, 5.335], [7.439, 1.57, 23.222], [0.716, 2.4, 19.593], [2.186, 0.426, 23.641], [0.793, 8.057, 19.527], [3.938, 1.577, 23.221], [2.26, 9.435, 19.997], [0.105, 3.071, 15.973], [2.183, 5.68, 23.649], [0.436, 2.83, 21.642], [9.186, 8.12, 23.59], [7.285, 6.449, 19.26], [4.423, 2.702, 13.584], [3.971, 3.145, 19.43], [5.691, 0.426, 23.644], [2.099, 4.036, 19.982], [9.298, 9.931, 15.92], [0.428, 3.551, 18.018], [7.54, 2.602, 19.44], [5.667, 2.965, 16.263], [0.434, 5.355, 21.834], [3.934, 6.83, 23.219], [9.246, -0.109, 18.154], [9.187, 9.488, 22.112], [3.814, 3.424, 15.685], [7.246, 8.328, 19.563], [5.076, 1.553, 18.882], [8.672, 5.391, 18.448], [9.019, 4.036, 20.0], [9.184, 5.678, 23.652], [0.435, 1.573, 23.222], [5.688, 9.491, 22.116], [5.602, 9.418, 19.95], [5.686, 5.682, 23.648], [2.222, 6.736, 19.443], [7.469, 1.033, 18.003], [6.838, 4.617, 13.937], [7.439, 0.105, 21.824], [5.686, 2.868, 23.596], [9.187, 2.865, 23.604], [2.185, 9.494, 22.112], [2.183, 8.121, 23.585], [0.435, 8.081, 21.632], [7.437, 6.827, 23.221], [0.435, 0.108, 21.826], [9.186, 4.237, 22.129], [7.446, 2.828, 21.643], [5.682, 8.123, 23.591], [0.151, 1.176, 17.07], [3.937, 8.082, 21.633], [7.786, 3.695, 17.802], [1.689, 5.342, 18.196], [4.386, 10.044, 17.359], [3.342, 3.941, 17.652], [8.418, 8.003, 15.951], [10.353, 6.404, 18.662], [7.441, 8.077, 21.634], [3.935, 5.354, 21.836], [2.526, 1.518, 19.391], [3.94, 0.108, 21.828], [5.686, 4.242, 22.126], [2.188, 2.868, 23.596], [9.074, 9.184, 19.951], [9.442, 1.425, 19.556], [2.542, 6.422, 16.815], [0.434, 6.829, 23.218], [8.06, 6.082, 16.542], [3.897, -0.136, 19.238], [9.185, 0.421, 23.642], [7.803, 8.834, 17.698], [7.438, 5.354, 21.835], [2.183, 4.241, 22.125], [3.938, 2.83, 21.639], [5.798, 3.825, 19.963], [0.223, 5.149, 16.276], [7.229, 4.258, 15.828], [4.634, 6.064, 12.088], [2.092, 1.646, 13.881], [5.685, 4.466, 12.379], [4.156, 5.328, 15.034], [1.213, 4.546, 12.589], [3.658, 9.997, 15.453], [7.06, 8.333, 14.667], [5.53, 0.506, 14.796], [1.435, 8.406, 13.791], [1.526, 9.844, 15.318], [5.46, 0.868, 11.9], [1.76, 3.536, 14.737], [3.11, 1.546, 15.78], [2.826, 7.974, 12.627], [5.822, 1.06, 16.879], [8.488, 3.917, 12.911], [8.843, 3.302, 15.144]]}, "run_times": ["melt and quench of 2 cells with the learned potential PET-MAD, 64 runs (164 atoms): 3,988 to 5,623 s each on 4 vCPUs (AMD EPYC).", "r²SCAN relaxation, 127 runs (164 atoms): 100 to 1,087 s each on 16 vCPUs (AMD EPYC, Intel Xeon).", "HSE06 single point, 4 runs (164 atoms): 388 to 533 s each on 16 vCPUs (AMD EPYC)."]}